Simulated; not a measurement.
{"material": "amorphous Si₅₉B₃₀Ca₆Ba₅ oxynitride with 8% N", "family": "silicate glasses and oxynitrides", "design": {"base": "Si", "second": "B", "second_percent": 30, "third": "Ba", "third_percent": 5, "fourth": "Ca", "fourth_percent": 6, "nitrogen": 8}, "nominal_atomic_percent": {"B": 11.22, "Ba": 1.87, "Ca": 2.24, "N": 5.01, "O": 57.58, "Si": 22.07}, "method": "One cell of this glass, which learned potentials quenched from the melt and DFT then relaxed. One cell's values scatter about the glass's. Springs kept the hot anions from pairing. So fast a quench leaves more disorder than a real glass has, and the composition may really crystallise or unmix. VASP then calculated the cells in r²SCAN+rVV10 at one k-point, without spin. A cell counts as relaxed if no force is over 0.15 eV/Å. A learned potential proposes how the ions follow a strain or a field, and directions in which it slides are pinned. That can leave one cell's modulus a fifth too high. The moduli are Voigt's averages, an upper bound. Neighbours are counted within 1.32 times the cation's usual distance to its three nearest anions, and their means are over the cations. The mean bond length averages each kind of bond's median. The formation energy is from the elements' crystals and molecules, whose runs had their own cutoff and k-meshes, with no correction. The electrons' responses are plain r²SCAN's. The spectrum is of independent electrons on a finer mesh, with the empty bands raised by HSE06's shift. Tauc's line is fitted where α is 30,000 to 200,000 per cm, and no gap is given where it ends well below the cells' lowest transitions. The index is at 633 nm, from ε∞ in a finite field, with that spectrum's dispersion.", "check_against_measurements": {"summary": "Against measurements on dense films and bulk glasses of oxides and oxynitrides, this method's mean error, and its root-mean-square error in a change, were: density 1% low and 5% (45 cases); Young's modulus 18% low and 21% (29 cases); index 1% high and 3% (34 cases); dielectric constant κ 3% low and 37% (76 cases); Tauc gap 13% low and 23% (31 cases, and 1 with no value). Over amorphous materials of all sorts, they were 1% high and 2% for 50 bond lengths, and 1% high and 13% for 53 coordination numbers. No formation energy or thermal conductivity was compared.", "properties": {"density": {"bar": "met", "least_change_taken_as_resolved": "12%"}, "Young's modulus": {"bar": "missed, with an error in a change of 21% (23% among films), against a bar of 11% and 64% for predicting no change", "least_change_taken_as_resolved": "26%"}, "refractive index": {"bar": "missed, with an error in a change of 4.1% among films, against a bar of 3.5% and 19% for predicting no change", "least_change_taken_as_resolved": "7%"}, "dielectric constant κ": {"bar": "missed, with an error in a change of 37% (45% among films), against a bar of 15% and 90% for predicting no change", "least_change_taken_as_resolved": "57%"}, "Tauc gap": {"bar": "missed, with an error in a change of 23%, against a bar of 9% and 39% for predicting no change", "least_change_taken_as_resolved": "26%"}, "mean bond length": {"bar": "missed, with an error in a change of 2.7% among films, against a bar of 2% and 22% for predicting no change", "least_change_taken_as_resolved": "4%"}, "mean coordination number": {"bar": "missed, with an error in a change of 13% (15% among films), against a bar of 10% and 69% for predicting no change", "least_change_taken_as_resolved": "17%"}}}, "caution": "Some of these results are doubtful; see the notes after them.", "atoms_in_the_cell": {"B": 11, "Ba": 2, "Ca": 2, "N": 5, "O": 57, "Si": 22}, "density_g_per_cm3": 2.509, "youngs_modulus_gpa": 67.567, "mean_coordination": 3.973, "mean_bond_length_angstrom": 1.751, "formation_energy_ev_per_atom": -2.711, "static_dielectric_constant": 5.931, "refractive_index": 1.552, "tauc_gap_ev": 4.74, "bulk_modulus_gpa": 45.162, "shear_modulus_gpa": 27.013, "electronic_dielectric_constant": 2.374, "hse06_gap_between_levels_at_gamma_ev": 4.608, "failures": [], "structure_from_the_learned_potential": {"cubic_cell_side_angstrom": 11.165, "positions_angstrom": {"B": [[5.041, 0.061, 9.282], [1.454, 3.021, 2.593], [10.791, 2.814, 4.657], [10.419, 6.098, 3.925], [0.061, 1.186, 9.525], [3.441, 9.45, 10.276], [5.186, 6.551, 2.663], [3.515, 10.056, 3.839], [10.955, 8.728, 10.167], [1.305, 4.027, 6.301], [8.824, 0.766, 9.7]], "Ba": [[5.04, 3.627, 2.195], [5.197, 5.136, 6.273]], "Ca": [[10.278, 9.088, 2.542], [2.316, 6.031, 3.95]], "N": [[4.097, 10.564, 10.01], [2.469, 9.357, 4.608], [0.147, 6.678, 2.981], [5.379, 1.519, 9.247], [2.772, 8.357, 10.519]], "O": [[8.571, 10.892, 5.046], [7.054, 5.931, 9.457], [8.172, 7.312, 2.735], [1.242, 1.24, 10.19], [10.42, 6.42, 5.311], [1.499, 0.675, 4.955], [0.07, 9.821, 9.409], [2.321, 4.55, 5.641], [5.916, 10.522, 8.381], [7.573, 9.018, 0.862], [0.159, 3.423, 5.705], [10.065, 8.953, 0.086], [5.608, 3.912, 10.58], [6.933, 3.564, 8.432], [6.338, 1.727, 6.689], [2.313, 5.979, 9.249], [8.248, 3.921, 10.819], [2.637, 2.624, 3.388], [8.139, 1.319, 8.667], [8.682, 6.652, 7.499], [9.848, 10.043, 7.246], [10.112, 0.172, 2.53], [6.12, 5.849, 3.433], [4.224, 9.09, 6.831], [1.225, 4.025, 7.697], [7.76, 6.006, 5.125], [0.269, 7.517, 9.894], [3.532, 2.406, 11.105], [3.651, 3.714, 8.797], [1.274, 10.031, 6.937], [0.112, 0.883, 8.18], [5.682, 3.271, 4.635], [8.827, 8.372, 5.502], [0.23, 2.594, 3.358], [1.426, 6.286, 0.605], [7.682, 4.741, 2.002], [3.986, 1.435, 5.396], [6.335, 7.882, 7.824], [3.387, 0.093, 3.222], [1.35, 2.267, 1.395], [10.935, 9.783, 4.831], [6.534, 9.75, 5.969], [10.015, 1.295, 10.143], [4.681, 9.4, 4.138], [7.199, 9.63, 3.292], [5.601, 7.752, 2.084], [4.007, 5.984, 2.451], [6.256, 0.698, 4.288], [3.894, 7.003, 5.249], [10.299, 4.905, 0.976], [1.477, 3.779, 10.309], [8.321, 10.823, 10.316], [9.196, 2.591, 1.78], [8.255, 8.296, 9.55], [9.585, 2.178, 4.478], [9.43, 5.205, 3.548], [1.431, 4.441, 2.395]], "Si": [[5.584, 1.823, 5.254], [2.849, 1.278, 4.247], [6.706, 1.926, 8.235], [2.137, 4.405, 8.963], [1.261, 10.269, 5.331], [8.512, 9.305, 10.778], [0.088, 10.46, 7.94], [9.528, 9.796, 5.695], [0.451, 5.587, 1.685], [7.052, 8.405, 2.264], [7.831, 5.778, 3.381], [1.879, 2.411, 11.081], [1.796, 7.059, 10.385], [7.03, 4.36, 9.862], [7.602, 7.194, 8.588], [8.941, 6.796, 5.897], [9.956, 1.683, 2.896], [5.754, 9.34, 7.314], [7.042, 10.504, 4.635], [3.84, 8.561, 5.345], [8.92, 4.071, 1.163], [4.524, 2.842, 9.888]]}}, "structure_relaxed_by_dft": {"cubic_cell_side_angstrom": 11.113, "positions_angstrom": {"B": [[4.98, 0.072, 9.264], [1.453, 3.004, 2.578], [10.711, 2.806, 4.651], [10.391, 6.061, 3.916], [0.071, 1.234, 9.443], [3.339, 9.507, 10.264], [5.167, 6.454, 2.66], [3.499, 9.996, 3.801], [10.899, 8.703, 10.1], [1.271, 4.014, 6.301], [8.798, 0.797, 9.681]], "Ba": [[5.054, 3.529, 2.171], [5.215, 5.112, 6.269]], "Ca": [[10.41, 9.02, 2.491], [2.323, 5.958, 3.946]], "N": [[3.988, 10.632, 10.02], [2.448, 9.286, 4.566], [0.163, 6.64, 2.97], [5.366, 1.528, 9.202], [2.642, 8.438, 10.574]], "O": [[8.516, 10.831, 4.972], [7.042, 5.939, 9.449], [8.149, 7.245, 2.73], [1.27, 1.289, 10.076], [10.393, 6.39, 5.302], [1.467, 0.653, 4.918], [0.037, 9.81, 9.357], [2.303, 4.506, 5.636], [5.846, 10.428, 8.409], [7.51, 8.93, 0.829], [0.115, 3.418, 5.707], [10.027, 8.914, 0.096], [5.593, 3.922, 10.524], [6.911, 3.572, 8.368], [6.329, 1.68, 6.649], [2.338, 6.014, 9.204], [8.231, 3.884, 10.742], [2.632, 2.615, 3.383], [8.113, 1.307, 8.625], [8.675, 6.604, 7.493], [9.772, 10.01, 7.19], [10.133, 0.139, 2.519], [6.104, 5.767, 3.438], [4.181, 9.04, 6.801], [1.185, 4.048, 7.698], [7.742, 5.926, 5.122], [0.244, 7.489, 9.785], [3.534, 2.423, 11.065], [3.632, 3.725, 8.746], [1.257, 9.969, 6.906], [0.088, 0.91, 8.1], [5.637, 3.258, 4.629], [8.744, 8.307, 5.487], [0.223, 2.594, 3.35], [1.405, 6.293, 0.585], [7.661, 4.679, 1.995], [3.958, 1.395, 5.393], [6.325, 7.833, 7.752], [3.36, 0.088, 3.192], [1.339, 2.229, 1.388], [10.871, 9.69, 4.797], [6.49, 9.744, 5.959], [9.992, 1.337, 10.099], [4.674, 9.352, 4.118], [7.135, 9.562, 3.257], [5.579, 7.648, 2.069], [3.993, 5.87, 2.45], [6.202, 0.699, 4.226], [3.903, 6.944, 5.212], [10.26, 4.876, 0.956], [1.49, 3.817, 10.302], [8.294, 10.824, 10.343], [9.17, 2.538, 1.743], [8.243, 8.323, 9.468], [9.517, 2.148, 4.445], [9.416, 5.146, 3.542], [1.44, 4.417, 2.359]], "Si": [[5.551, 1.801, 5.233], [2.826, 1.262, 4.232], [6.694, 1.925, 8.187], [2.128, 4.436, 8.939], [1.242, 10.194, 5.3], [8.476, 9.288, 10.737], [0.061, 10.433, 7.883], [9.452, 9.733, 5.643], [0.46, 5.565, 1.662], [7.023, 8.327, 2.245], [7.812, 5.711, 3.376], [1.883, 2.42, 11.03], [1.769, 7.082, 10.326], [7.014, 4.359, 9.804], [7.588, 7.183, 8.554], [8.91, 6.741, 5.889], [9.933, 1.651, 2.874], [5.71, 9.296, 7.291], [6.977, 10.447, 4.587], [3.821, 8.501, 5.31], [8.896, 4.024, 1.139], [4.51, 2.853, 9.832]]}}, "notes_on_the_results": {"known_limit": "Over the 6 cells of amorphous Si₅₉B₃₀Ca₆Ba₅ oxynitride with 8% N, 5 of the 66 B atoms have only two neighbours. The learned potential's fast quench often leaves such atoms, so boron's coordination here, and the properties that depend on it, needn't be a real glass's."}, "run_times": ["melt and quench on the learned potential PET-MAD-S 1.6 (with VASP's single points, to correct its pressure), 6 runs (99 to 101 atoms): 5,141 to 7,441 s each on 4 vCPUs (AMD EPYC, Intel Xeon).", "r²SCAN+rVV10 relaxation in VASP, 6 runs (99 to 101 atoms): 259 to 1,648 s each on 16 vCPUs (AMD EPYC, Intel Xeon).", "r²SCAN response to a field in VASP, 4 runs (99 to 101 atoms): 1,731 to 2,262 s each on 16 vCPUs (AMD EPYC).", "r²SCAN+rVV10 force constants in VASP, 4 runs (99 to 101 atoms): 600 to 672 s each on 16 vCPUs (AMD EPYC).", "r²SCAN+rVV10 elastic constants in VASP, 5 runs (99 atoms): 709 to 1,390 s each on 16 vCPUs (AMD EPYC, Intel Xeon).", "HSE06 levels in VASP, 4 runs (99 to 101 atoms): 162 to 243 s each on 16 vCPUs (AMD EPYC, Intel Xeon).", "r²SCAN optical spectrum in VASP, 4 runs (99 to 101 atoms): 506 to 793 s each on 16 vCPUs (AMD EPYC, Intel Xeon).", "r²SCAN+rVV10 elastic constants in VASP, with no result: 905 s on 16 vCPUs (AMD EPYC).", "r²SCAN response to a field in VASP (again, by damped steps, as the Born charges had missed their sum rule) (99 atoms): 1,282 s on 16 vCPUs (Intel Xeon)."]}